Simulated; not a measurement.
{"material": "ZrO2 with Ga on 12.5% of the cation sites and compensating vacancies on 3.12% of the O sites, as a (111) film at +2% biaxial strain", "wanted": "its permittivity, stiffness and piezoelectric constants", "series": ["ZrO2 with 2n Ga on cation sites and n anion vacancies, in a cell of 32 formula units, as a (111) film at +2% strain: the number n changes", "Fluorite oxides with 4 Ga on cation sites and 2 anion vacancies, in a cell of 32 formula units, as a (111) film at +2% strain: the host changes", "ZrO2 with 4 X on cation sites and 2 anion vacancies, in a cell of 32 formula units, as a (111) film at +2% strain: the element X changes", "ZrO2 with 4 Ga on cation sites and 2 anion vacancies, in a cell of 32 formula units, as a (111) film: the strain changes"], "method": "Plane-wave PAW DFT in our DFT code, at 0 K, in a neutral periodic cell of 32 formula units, Zr28Ga4O62, with a smooth cutoff centred at 570 eV (510 in HSE06). Structures were searched with the learned potential PET-MAD, and relaxed on the forces of r²SCAN+rVV10. The cations are in one fixed quasi-random arrangement. Vacancies and guest anions are on the lowest sites that a search of each stress-free phase found. The search for the tetragonal phase leans against forms in which Hf and Zr lose their eighth bond, so such a form can lie lower. The film is a bulk cell with no surfaces, whose plane is held at this strain from the same composition's stress-free polar phase (positive is tensile). It can stretch and shear out of that plane. The other phases are clamped to that plane, each in the lowest of the orientations that fit it best. One that wasn't found may last in an orientation that fits less well. Values in r²SCAN, PBEsol and LDA are each relaxed again in that functional, on its own lattice. Gaps are between the last filled and the first empty level on four k-points that include Γ, after a search for lower electronic states, and HSE06's are on the r²SCAN+rVV10 structures. Optical permittivities and Born charges are by perturbation theory, on k-points that our DFT code refines. The ions' harmonic response, the stiffness and the Berry phases are by finite differences on the k-point (¼, ¼, ¼).", "definitions": "Permittivities are relative and at fixed strain, stiffnesses are at fixed field, and piezoelectric constants are the proper ones. All are those of one domain, with no part from moving walls, hopping defects or a change of phase. Axes 1, 2 and 3 are x, y and z, which lie along or near each cell's a, b and c. In the polar phase a is the long axis, and c points along the polarisation as counted from the fluorite structure. The tetragonal phase has a cell like the fluorite's, and its fourfold axis is that of its largest shift, which is usually a. d33f is along the normal of the film, with the plane across it clamped. A mean is a third of the trace. Stiffnesses are the slopes of the stress in the strained state, and C13 is that of σ3. The effective polar frequency is that at which one vibration with all the Born charges' strength would give the ions' part of the permittivity. The shifts are means along axis 3, for a field or a strain along it, and linearity is tested only there. Coordinations are Hoppe's effective ones.", "known_errors": ["Mean errors of r²SCAN+rVV10 against measurements at room temperature, with marks that were set beforehand: monoclinic and polar fluorites' static permittivity, 17% on 4 values (mark 25%); bulk yttria-stabilised zirconia's static permittivity, 21% on 4 values (mark 20%) and 44% on 1 change with doping, which misses; doped tetragonal and cubic films' static permittivity, 41% on 6 values (mark 25%), which misses; yttria-stabilised zirconia's optical permittivity, 9% on 1 value (mark 10%).", "For HfO2 and its alloys alone, the sizes were off by these amounts: static permittivity −31 to +145% (8 values).", "For ZrO2 and its alloys alone, the sizes were off by these amounts: static permittivity −11 to +27% (6 values); optical permittivity +9% (1 value).", "Laboratories differ by up to about half on these permittivities. Stiffnesses, piezoelectric constants, strained films and uncompensated vacancies weren't checked against measurements.", "Against denser k-meshes, in one or two doped cells, the semilocal permittivities, stiffnesses and e33 moved by 0.2% at most, and the shears' e by under 2%, but the one k-point splits tetragonal HfO2's two equal principal values by up to 6%.", "In 16 polar cells VASP, along our DFT code's patterns of shifts, differed on average by 2.9% in the ions' part of ε33, 3.7% in e33 and 0.6% in C33.", "In 3 doped hafnias, the standard deviation between two or three quasi-random arrangements was 0 to 2% in the monoclinic phase's mean static permittivity, 1 to 5% in the polar one's, 18 to 39% in the tetragonal one's and 7 to 43% in e33.", "In 5 doped zirconias, the standard deviation between two or three quasi-random arrangements was 0 to 1% in the monoclinic phase's mean static permittivity, 1 to 10% in the polar one's, 2 to 7% in the tetragonal one's and 3 to 32% in e33."], "doubts": ["Some of these results are doubtful; see the notes after them."], "phases": {"polar orthorhombic (Pca2₁)": {"mean_static_permittivity": {"r²SCAN+rVV10": 29.7, "r²SCAN": 29.6, "PBEsol": 31.0}, "static_permittivity_normal_to_the_film": {"r²SCAN+rVV10": 28.6, "r²SCAN": 28.5, "PBEsol": 30.0}, "static_permittivity_11_22_33": {"r²SCAN+rVV10": [20.1, 30.4, 38.5], "r²SCAN": [20.4, 31.7, 36.7], "PBEsol": [21.3, 32.3, 39.5]}, "mean_optical_permittivity": {"r²SCAN+rVV10": 4.85, "r²SCAN": 4.82, "PBEsol": 5.29}, "e33_C_per_m2": {"r²SCAN+rVV10": -0.89, "r²SCAN": -0.94, "PBEsol": -0.87}, "e31_C_per_m2": {"r²SCAN+rVV10": -0.95, "r²SCAN": -1.41, "PBEsol": -0.94}, "e32_C_per_m2": {"r²SCAN+rVV10": -0.97, "r²SCAN": -1.03, "PBEsol": -0.96}, "e15_C_per_m2": {"r²SCAN+rVV10": -0.11, "r²SCAN": -0.15, "PBEsol": -0.11}, "e24_C_per_m2": {"r²SCAN+rVV10": 0.87, "r²SCAN": 0.82, "PBEsol": 0.91}, "d33f_pm_per_V": {"r²SCAN+rVV10": 1.42, "r²SCAN": 1.16, "PBEsol": 1.93}, "C11_C22_C33_GPa": {"r²SCAN+rVV10": [256, 349, 354], "r²SCAN": [240, 338, 344], "PBEsol": [248, 335, 339]}, "C23_C13_C12_GPa": {"r²SCAN+rVV10": [121, 72, 99], "r²SCAN": [116, 65, 90], "PBEsol": [116, 72, 96]}, "C44_C55_C66_GPa": {"r²SCAN+rVV10": [58, 37, 54], "r²SCAN": [58, 30, 49], "PBEsol": [55, 35, 51]}, "gap_eV": {"r²SCAN+rVV10": 4.05, "r²SCAN": 4.11, "PBEsol": 3.59, "HSE06": 5.18}, "lattice_constants_A": {"r²SCAN+rVV10": [5.294, 5.056, 5.135], "r²SCAN": [5.314, 5.069, 5.147], "PBEsol": [5.278, 5.049, 5.125]}, "no_value": {"LDA": "It relaxed to a structure nearer to the tetragonal phase. It ended 0.28 Å rms from the pure tetragonal phase, with 1 atom over 0.7 Å from its sites, and 13% of the way to the polar phase."}, "what_explains_them_in_r²SCAN+rVV10": {"angles_deg": [91.5, 91.3, 91.8], "volume_per_cation_site_A3": 34.32, "density_g_per_cm3": 5.783, "by_element": {"Ga": {"coordination": 4.8, "bond_A": 1.946, "bader_charge_e": 2.0, "mean_born_charge_e": 3.4, "shift_against_O_pm_per_MV_per_cm": 1.36, "shift_against_O_pm_per_percent_of_strain": -0.53}, "Zr": {"coordination": 6.2, "bond_A": 2.133, "bader_charge_e": 2.68, "mean_born_charge_e": 5.28, "shift_against_O_pm_per_MV_per_cm": 1.61, "shift_against_O_pm_per_percent_of_strain": -0.64}, "O": {"coordination": 3.1, "bond_A": 2.107, "bader_charge_e": -1.34, "mean_born_charge_e": -2.6}}, "mean_stress_in_the_plane_GPa": 4.4, "anions'_mean_polar_shift_A": 0.138, "vacancies'_and_guest_anions'_sites": [{"what": "anion vacancy", "bonded_sites": ["Ga", "Zr", "Zr"], "nearest_dopant_A": 2.2, "nearest_vacancy_A": 2.8}, {"what": "anion vacancy", "bonded_sites": ["Ga", "Zr", "Zr"], "nearest_dopant_A": 2.2, "nearest_vacancy_A": 2.8}], "effective_polar_frequency_per_cm": 262, "ions'_part_of_the_permittivity_33": {"linear": 33.6, "between fields of ±1 MV/cm": 34.6}, "with_the_ions_clamped": {"e33_C_per_m2": 0.36, "C33_GPa": 416}, "ions'_part_of_e33_C_per_m2": {"linear": -1.25, "between strains of ±0.5%": -1.25}}}, "tetragonal (P4₂/nmc)": {"orientation": "It has its fourfold axis at about 55° to the film's normal.", "mean_static_permittivity": {"r²SCAN+rVV10": 30.5, "r²SCAN": 33.5, "PBEsol": 33.3, "LDA": 29.1}, "static_permittivity_normal_to_the_film": {"r²SCAN+rVV10": 31.4, "r²SCAN": 39.5, "PBEsol": 37.6, "LDA": 28.6}, "static_permittivity's_principal_values": {"r²SCAN+rVV10": [21.7, 33.4, 36.2], "r²SCAN": [21.7, 34.4, 44.5], "PBEsol": [23.1, 34.1, 42.6], "LDA": [22.4, 31.9, 33.0]}, "mean_optical_permittivity": {"r²SCAN+rVV10": 4.88, "r²SCAN": 4.85, "PBEsol": 5.32, "LDA": 5.32}, "gap_eV": {"r²SCAN+rVV10": 4.35, "r²SCAN": 4.34, "PBEsol": 3.79, "LDA": 3.81, "HSE06": 5.5}, "lattice_constants_A": {"r²SCAN+rVV10": [5.23, 5.108, 5.105], "r²SCAN": [5.248, 5.122, 5.114], "PBEsol": [5.214, 5.102, 5.095], "LDA": [5.162, 5.063, 5.058]}, "share_of_Hf_and_Zr_with_eight_bonds_of_those_that_vacancies_allow": {"r²SCAN+rVV10": 0.33, "r²SCAN": 0.33, "PBEsol": 0.33, "LDA": 0.33}, "what_explains_them_in_r²SCAN+rVV10": {"angles_deg": [91.2, 92.4, 92.0], "volume_per_cation_site_A3": 34.04, "density_g_per_cm3": 5.831, "by_element": {"Ga": {"coordination": 4.4, "bond_A": 1.923, "bader_charge_e": 1.98, "mean_born_charge_e": 3.33, "shift_against_O_pm_per_MV_per_cm": 0.85}, "Zr": {"coordination": 6.4, "bond_A": 2.143, "bader_charge_e": 2.69, "mean_born_charge_e": 5.3, "shift_against_O_pm_per_MV_per_cm": 1.3}, "O": {"coordination": 3.1, "bond_A": 2.111, "bader_charge_e": -1.34, "mean_born_charge_e": -2.61}}, "mean_stress_in_the_plane_GPa": 4.1, "anions'_mean_tetragonal_shift_along_a_b_c_A": [0.31, 0.01, 0.06], "vacancies'_and_guest_anions'_sites": [{"what": "anion vacancy", "bonded_sites": ["Ga", "Ga", "Zr", "Zr"], "nearest_dopant_A": 2.0, "nearest_vacancy_A": 3.3}, {"what": "anion vacancy", "bonded_sites": ["Ga", "Zr", "Zr", "Zr"], "nearest_dopant_A": 2.1, "nearest_vacancy_A": 3.3}], "effective_polar_frequency_per_cm": 259, "ions'_part_of_the_permittivity_33": {"linear": 29.3, "between fields of ±1 MV/cm": 29.6}}}, "monoclinic (P2₁/c)": {"orientation": "It has its long axis (when stress-free) at about 55° to the film's normal, its twofold axis at about 55° to the film's normal and the normal within its obtuse angle.", "mean_static_permittivity": {"r²SCAN+rVV10": 21.0, "r²SCAN": 21.6, "PBEsol": 21.9, "LDA": 20.5}, "static_permittivity_normal_to_the_film": {"r²SCAN+rVV10": 22.1, "r²SCAN": 22.8, "PBEsol": 22.8, "LDA": 21.3}, "static_permittivity's_principal_values": {"r²SCAN+rVV10": [18.8, 21.9, 22.5], "r²SCAN": [19.0, 22.8, 22.9], "PBEsol": [19.2, 22.7, 23.7], "LDA": [18.2, 21.1, 22.4]}, "mean_optical_permittivity": {"r²SCAN+rVV10": 4.89, "r²SCAN": 4.85, "PBEsol": 5.32, "LDA": 5.31}, "gap_eV": {"r²SCAN+rVV10": 4.18, "r²SCAN": 4.19, "PBEsol": 3.68, "LDA": 3.68, "HSE06": 5.29}, "lattice_constants_A": {"r²SCAN+rVV10": [5.154, 5.311, 4.949], "r²SCAN": [5.181, 5.317, 4.963], "PBEsol": [5.145, 5.304, 4.937], "LDA": [5.087, 5.27, 4.9]}, "what_explains_them_in_r²SCAN+rVV10": {"angles_deg": [90.6, 95.1, 90.5], "volume_per_cation_site_A3": 33.73, "density_g_per_cm3": 5.885, "by_element": {"Ga": {"coordination": 4.9, "bond_A": 1.958, "bader_charge_e": 1.99, "mean_born_charge_e": 3.49, "shift_against_O_pm_per_MV_per_cm": 0.68}, "Zr": {"coordination": 6.5, "bond_A": 2.137, "bader_charge_e": 2.67, "mean_born_charge_e": 5.24, "shift_against_O_pm_per_MV_per_cm": 0.64}, "O": {"coordination": 3.3, "bond_A": 2.11, "bader_charge_e": -1.34, "mean_born_charge_e": -2.59}}, "mean_stress_in_the_plane_GPa": 0.4, "vacancies'_and_guest_anions'_sites": [{"what": "anion vacancy", "bonded_sites": ["Ga", "Ga", "Zr", "Zr"], "nearest_dopant_A": 2.2, "nearest_vacancy_A": 3.0}, {"what": "anion vacancy", "bonded_sites": ["Ga", "Zr", "Zr"], "nearest_dopant_A": 2.1, "nearest_vacancy_A": 3.0}], "effective_polar_frequency_per_cm": 328, "ions'_part_of_the_permittivity_33": {"linear": 17.2, "between fields of ±1 MV/cm": 17.2}}}}, "changes": {"from": "ZrO2 with Ga on 12.5% of the cation sites and compensating vacancies on 3.12% of the O sites, as a (111) film at 0% biaxial strain", "the polar phase's static permittivity normal to the film": {"r²SCAN+rVV10": -10.1, "r²SCAN": -6.9, "PBEsol": -8.2, "methods_agree_on_the_sign": "yes", "note": "In at least one method the other case's polar cell is far from its pure phase."}, "the polar phase's e33, in C/m²": {"r²SCAN+rVV10": 0.1, "r²SCAN": -0.01, "PBEsol": 0.09, "methods_agree_on_the_sign": "too close to tell", "note": "In at least one method the other case's polar cell is far from its pure phase."}, "the polar phase's d33 with its plane clamped, in pm/V": {"r²SCAN+rVV10": 4.08, "r²SCAN": 3.76, "PBEsol": 4.21, "methods_agree_on_the_sign": "yes", "note": "In at least one method the other case's polar cell is far from its pure phase."}, "the tetragonal phase's static permittivity normal to the film, with its fourfold axis at about 55° to the film's normal": {"r²SCAN+rVV10": 5.3, "r²SCAN": 12.8, "PBEsol": 9.5, "LDA": -9.6, "methods_agree_on_the_sign": "no", "note": "In at least one method the other case's tetragonal cell is far from its pure phase."}}, "r²SCAN+rVV10_structure_of_the_polar_phase": {"cell_A": [[10.586, -0.177, -0.09], [-0.149, 10.111, -0.09], [-0.149, -0.177, 10.267]], "fractional_positions": {"Ga": "0.9908 0.9908 0.9945; 0.7851 0.5052 0.7440; 0.4789 0.4969 0.4815; 0.4929 0.2943 0.2735", "Zr": "0.9870 0.9872 0.5112; 0.0129 0.7606 0.7611; 0.0230 0.7616 0.2559; 0.9865 0.4933 0.9993; 0.9949 0.4993 0.4965; 0.9977 0.2412 0.7533; 0.9951 0.2408 0.2460; 0.7567 0.9853 0.7685; 0.7786 0.9712 0.2426; 0.7279 0.7306 0.9786; 0.7389 0.7498 0.5028; 0.7634 0.4934 0.2540; 0.7417 0.2643 0.0033; 0.7492 0.2755 0.5308; 0.4958 0.9794 0.9746; 0.4967 0.9967 0.4979; 0.4985 0.7259 0.7234; 0.5168 0.7543 0.2462; 0.4774 0.4786 0.0070; 0.5040 0.2716 0.7359; 0.2711 0.0058 0.7504; 0.2869 0.0096 0.2411; 0.2411 0.7586 0.0085; 0.2386 0.7699 0.5087; 0.2581 0.4994 0.7557; 0.2533 0.4952 0.2507; 0.2279 0.2512 0.0029; 0.2326 0.2622 0.4981", "O": "0.8524 0.8550 0.8790; 0.8866 0.8655 0.6346; 0.8698 0.8483 0.3787; 0.9158 0.8887 0.1308; 0.9210 0.6033 0.8379; 0.8245 0.5953 0.5800; 0.9303 0.5950 0.3290; 0.8193 0.5953 0.0828; 0.8465 0.3649 0.8718; 0.9069 0.3707 0.6263; 0.8482 0.3582 0.3771; 0.8919 0.3688 0.1263; 0.9118 0.1039 0.8733; 0.8342 0.1213 0.6339; 0.9084 0.1015 0.3670; 0.7988 0.1397 0.1500; 0.5975 0.8576 0.8570; 0.6409 0.8888 0.6160; 0.6216 0.9046 0.3645; 0.6526 0.8869 0.1054; 0.6695 0.6255 0.8172; 0.5711 0.6408 0.5617; 0.6811 0.6588 0.3243; 0.5732 0.6393 0.0842; 0.5874 0.3512 0.9031; 0.6653 0.3813 0.6680; 0.6028 0.3850 0.4010; 0.6302 0.3626 0.1475; 0.6632 0.0986 0.9099; 0.5900 0.1563 0.5838; 0.3520 0.8671 0.8723; 0.3935 0.8770 0.6219; 0.3679 0.8754 0.3718; 0.4077 0.8601 0.1166; 0.4223 0.5956 0.8491; 0.3282 0.6328 0.6168; 0.4266 0.6026 0.3347; 0.3194 0.5947 0.0896; 0.3446 0.3573 0.8737; 0.4023 0.3902 0.6213; 0.3513 0.3727 0.3787; 0.3823 0.3542 0.1354; 0.4365 0.1017 0.8228; 0.3365 0.1178 0.5833; 0.4625 0.1190 0.3196; 0.3388 0.0971 0.0669; 0.1029 0.8894 0.8992; 0.1404 0.8952 0.6402; 0.1112 0.8921 0.3941; 0.1681 0.8739 0.1529; 0.1689 0.6524 0.8424; 0.0742 0.6615 0.5888; 0.1763 0.6497 0.3487; 0.0746 0.6505 0.0908; 0.0979 0.3853 0.8705; 0.1494 0.4028 0.6133; 0.0983 0.3805 0.3680; 0.1340 0.3838 0.1205; 0.1678 0.1490 0.8319; 0.0783 0.1532 0.5868; 0.1817 0.1504 0.3279; 0.0700 0.1345 0.0884"}}, "notes_on_the_results": {"doubts": ["In every method the polar cell lies 42 to 44% of the way from the pure phase to the tetragonal phase, so its piezoelectric constants can be far from an undistorted one's.", "In every method the tetragonal cell has distorted with the cell's own period, and only 33% of the Hf and Zr that could have eight bonds keep them. That can halve its permittivity."]}, "run_times": ["one phase's search with PET-MAD, and its r²SCAN+rVV10 relaxations in our DFT code, 3 runs (94 atoms): 1,206 to 1,935 s each on 4 vCPUs (AMD EPYC).", "one phase's search with PET-MAD, and its r²SCAN+rVV10 relaxations in our DFT code, 3 runs (94 atoms): 1,872 to 2,915 s each on 8 vCPUs (AMD EPYC).", "one phase's r²SCAN+rVV10 relaxations in our DFT code as a clamped film, with starts and steps from PET-MAD, 3 runs (94 atoms): 240 to 831 s each on 8 vCPUs (AMD EPYC, Intel Xeon).", "r²SCAN+rVV10 relaxations and responses to fields and strains, for 3 phases, in our DFT code (94 atoms): 6,271 s on 16 vCPUs (Intel Xeon).", "the phases relaxed again in r²SCAN, in our DFT code, with steps from PET-MAD (94 atoms): 544 s on 8 vCPUs (Intel Xeon).", "r²SCAN relaxations and responses to fields and strains, for 3 phases, in our DFT code (94 atoms): 1,682 s on 16 vCPUs (AMD EPYC).", "the phases relaxed again in PBEsol, in our DFT code, with steps from PET-MAD (94 atoms): 459 s on 8 vCPUs (Intel Xeon).", "PBEsol relaxations and responses to fields and strains, for 3 phases, in our DFT code (94 atoms): 1,619 s on 16 vCPUs (Intel Xeon).", "the phases relaxed again in LDA, in our DFT code, with steps from PET-MAD (94 atoms): 496 s on 8 vCPUs (Intel Xeon).", "LDA relaxations and responses to fields and strains, for 2 phases, in our DFT code (94 atoms): 389 s on 16 vCPUs (AMD EPYC).", "HSE06 single points in our DFT code, with a search for lower electronic states (94 atoms): 23 s on one H100."]}